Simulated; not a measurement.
{"formula": "BaSe", "space_group": "Fm-3m", "property": "the band gap as a Kohn–Sham gap plus an explicit derivative discontinuity", "method": {"name": "the GLLB-SC potential, starting from the crystal as relaxed in r²SCAN+rVV10", "program": "GPAW 26.7.0", "run_in": "GLLB-SC", "in_general": "Kuisma and colleagues' potential (2010) models exact exchange, and jumps when an electron is added. It runs self-consistently on the ground state's structure, in any antiferromagnetic order, without spin–orbit coupling. Against measured gaps (Tran and Blaha's list, 2017), at measured cells, ours err by 0.35 eV without bias for 29 common s–p semiconductors. They average 0.8 eV too high for 19 wide-gap insulators, and 0.9 too low for four copper(I) compounds. GPAW gives the levels and the discontinuity, and our own scripts find the band edges. Any check in JDFTx uses pseudopotentials from an atomic solver of our own, since it can't read GPAW's files."}, "structure": {"cell": {"a": 6.608}, "sites": [["Ba", "4a", 0, 0, 0], ["Se", "4b", 0.5, 0.5, 0.5]], "relaxed_in": "r²SCAN+rVV10", "starting_structure": "a measured one from the Crystallography Open Database"}, "values": {"band_gap_in_GLLB-SC_in_eV": 4.02, "excess_of_the_least_direct_gap_over_the_band_gap_in_GLLB-SC_in_eV": 0.17}, "notes_on_the_results": {"notes": ["Band gap in GLLB-SC, by GPAW, on the structure that r²SCAN+rVV10 gave: 4.02 eV, indirect, from Γ to X. The least direct gap is 4.19 eV, at X.", "The Kohn–Sham levels lie 2.65 eV apart, and the derivative discontinuity raises the empty ones by 1.37 eV.", "Band gap in r²SCAN+rVV10 itself, by our DFT code in the ground state: 2.31 eV, indirect, from Γ to X."]}, "run_times": {"this_calculation": ["GPAW, GLLB-SC ground state and band-edge search (2 atoms, 5×5×5 k-mesh): 16 s on 16 vCPUs (AMD EPYC)."]}}